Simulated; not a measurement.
{"material": "amorphous Zr₄₇Hf₂₉Si₂₄ oxynitride with 9% N", "family": "amorphous high-κ oxides", "design": {"base": "Zr", "second": "Si", "second_percent": 24, "third": "Hf", "third_percent": 29, "fourth": null, "fourth_percent": 0, "nitrogen": 9}, "nominal_atomic_percent": {"Hf": 9.95, "N": 5.91, "O": 59.77, "Si": 8.24, "Zr": 16.13}, "method": "One cell of this glass, which learned potentials quenched from the melt and DFT then relaxed. One cell's values scatter about the glass's. Springs kept the hot anions from pairing. So fast a quench leaves more disorder than a real glass has, and the composition may really crystallise or unmix. VASP then calculated the cells in r²SCAN+rVV10 at one k-point, without spin. A cell counts as relaxed if no force is over 0.15 eV/Å. A learned potential proposes how the ions follow a strain or a field, and directions in which it slides are pinned. That can leave one cell's modulus a fifth too high. The moduli are Voigt's averages, an upper bound. Neighbours are counted within 1.32 times the cation's usual distance to its three nearest anions, and their means are over the cations. The mean bond length averages each kind of bond's median. The formation energy is from the elements' crystals and molecules, whose runs had their own cutoff and k-meshes, with no correction. The electrons' responses are plain r²SCAN's. The spectrum is of independent electrons on a finer mesh, with the empty bands raised by HSE06's shift. Tauc's line is fitted where α is 30,000 to 200,000 per cm, and no gap is given where it ends well below the cells' lowest transitions. The index is at 633 nm, from ε∞ in a finite field, with that spectrum's dispersion.", "check_against_measurements": {"summary": "Against measurements on dense films and bulk glasses of oxides and oxynitrides, this method's mean error, and its root-mean-square error in a change, were: density 1% low and 5% (45 cases); Young's modulus 18% low and 21% (29 cases); index 1% high and 3% (34 cases); dielectric constant κ 3% low and 37% (76 cases); Tauc gap 13% low and 23% (31 cases, and 1 with no value). Over amorphous materials of all sorts, they were 1% high and 2% for 50 bond lengths, and 1% high and 13% for 53 coordination numbers. No formation energy or thermal conductivity was compared.", "properties": {"density": {"bar": "met", "least_change_taken_as_resolved": "12%"}, "Young's modulus": {"bar": "missed, with an error in a change of 21% (23% among films), against a bar of 11% and 64% for predicting no change", "least_change_taken_as_resolved": "26%"}, "refractive index": {"bar": "missed, with an error in a change of 4.1% among films, against a bar of 3.5% and 19% for predicting no change", "least_change_taken_as_resolved": "7%"}, "dielectric constant κ": {"bar": "missed, with an error in a change of 37% (45% among films), against a bar of 15% and 90% for predicting no change", "least_change_taken_as_resolved": "57%"}, "Tauc gap": {"bar": "missed, with an error in a change of 23%, against a bar of 9% and 39% for predicting no change", "least_change_taken_as_resolved": "26%"}, "mean bond length": {"bar": "missed, with an error in a change of 2.7% among films, against a bar of 2% and 22% for predicting no change", "least_change_taken_as_resolved": "4%"}, "mean coordination number": {"bar": "missed, with an error in a change of 13% (15% among films), against a bar of 10% and 69% for predicting no change", "least_change_taken_as_resolved": "17%"}}}, "known_limit": "In the comparison with measurements, five of nine films with much La or Zr had a calculated κ of 1.6 to 1.8 times the measured one, though two of LaLuO₃ had a third too little. So a rise in κ that comes from adding either may not be real.", "atoms_in_the_cell": {"Hf": 10, "N": 6, "O": 61, "Si": 9, "Zr": 16}, "density_g_per_cm3": 5.793, "youngs_modulus_gpa": 117.15, "mean_coordination": 5.543, "mean_bond_length_angstrom": 2.032, "formation_energy_ev_per_atom": -3.301, "static_dielectric_constant": 14.9, "refractive_index": 2.039, "tauc_gap_ev": 4.805, "bulk_modulus_gpa": 110.029, "shear_modulus_gpa": 44.29, "electronic_dielectric_constant": 4.022, "hse06_gap_between_levels_at_gamma_ev": 4.02, "failures": [], "structure_from_the_learned_potential": {"cubic_cell_side_angstrom": 10.951, "positions_angstrom": {"Hf": [[3.459, 5.383, 10.513], [4.691, 1.511, 9.906], [8.718, 4.126, 3.496], [2.758, 8.757, 6.183], [4.64, 3.797, 4.531], [5.585, 8.788, 0.49], [5.876, 3.98, 0.914], [2.193, 1.24, 3.734], [8.961, 3.763, 0.348], [1.443, 0.128, 0.773]], "N": [[0.291, 6.658, 7.795], [2.71, 6.64, 6.355], [1.757, 9.144, 10.764], [7.709, 4.432, 1.784], [10.206, 10.737, 1.396], [3.03, 2.541, 5.345]], "O": [[8.898, 10.403, 10.165], [5.375, 3.174, 2.727], [2.181, 7.131, 1.848], [7.206, 8.916, 8.216], [9.187, 10.509, 4.776], [2.543, 8.689, 8.328], [4.831, 8.098, 2.147], [0.833, 10.874, 8.159], [4.735, 5.613, 1.132], [1.452, 3.705, 9.005], [5.302, 7.193, 6.758], [5.924, 9.802, 4.346], [0.451, 0.44, 4.369], [1.036, 4.527, 6.288], [10.721, 7.682, 0.953], [3.569, 1.528, 8.063], [7.23, 7.855, 10.551], [4.074, 7.647, 10.451], [3.412, 8.135, 4.294], [4.448, 10.007, 10.018], [7.014, 4.003, 4.76], [9.583, 9.725, 7.522], [1.599, 6.5, 10.348], [7.53, 8.996, 1.768], [0.807, 1.984, 6.692], [6.357, 1.078, 8.917], [7.637, 6.301, 8.309], [1.449, 1.887, 1.945], [0.857, 2.999, 4.132], [4.466, 3.535, 10.273], [7.131, 4.32, 10.116], [2.707, 1.079, 10.452], [2.347, 4.335, 0.867], [2.891, 10.646, 5.104], [5.918, 1.892, 0.581], [9.451, 7.93, 3.414], [7.459, 3.948, 7.343], [10.432, 5.339, 3.067], [4.28, 0.927, 3.52], [0.129, 1.209, 10.342], [5.438, 5.895, 4.052], [4.902, 4.808, 6.321], [3.935, 5.66, 8.602], [7.377, 7.904, 5.276], [9.47, 7.911, 9.528], [0.36, 6.773, 5.048], [6.894, 0.095, 6.539], [5.212, 10.477, 1.545], [2.357, 10.449, 2.431], [3.045, 4.691, 3.55], [4.376, 9.853, 6.862], [0.82, 9.159, 6.314], [8.624, 1.863, 10.893], [7.781, 0.537, 2.923], [9.862, 2.856, 2.182], [8.977, 2.386, 4.636], [10.75, 4.616, 0.403], [8.786, 5.778, 4.818], [9.053, 1.37, 7.277], [9.359, 4.422, 9.178], [5.646, 2.104, 5.501]], "Si": [[1.435, 3.113, 5.659], [3.211, 8.914, 9.796], [1.34, 7.646, 0.582], [10.046, 6.592, 4.08], [9.673, 0.673, 0.021], [4.104, 6.047, 7.072], [1.096, 6.155, 6.384], [7.907, 7.717, 9.076], [7.823, 4.704, 8.705]], "Zr": [[5.959, 1.174, 2.433], [0.952, 3.963, 2.105], [6.164, 9.133, 6.389], [1.566, 1.677, 8.769], [0.255, 8.702, 8.297], [7.578, 2.316, 6.087], [9.797, 0.982, 3.231], [7.958, 0.04, 8.311], [6.719, 5.931, 5.556], [3.734, 6.495, 2.976], [7.934, 9.311, 3.787], [10.67, 0.088, 6.337], [4.185, 0.942, 6.219], [4.11, 9.737, 3.272], [0.31, 5.215, 9.327], [9.16, 8.81, 0.632]]}}, "structure_relaxed_by_dft": {"cubic_cell_side_angstrom": 10.932, "positions_angstrom": {"Hf": [[3.458, 5.393, 10.498], [4.679, 1.532, 9.896], [8.706, 4.123, 3.487], [2.75, 8.75, 6.171], [4.626, 3.791, 4.522], [5.589, 8.778, 0.509], [5.866, 3.986, 0.912], [2.192, 1.236, 3.731], [8.953, 3.748, 0.333], [1.442, 0.128, 0.776]], "N": [[0.293, 6.662, 7.773], [2.71, 6.615, 6.306], [1.745, 9.122, 10.728], [7.703, 4.429, 1.775], [10.197, 10.707, 1.399], [3.017, 2.537, 5.347]], "O": [[8.876, 10.352, 10.161], [5.372, 3.183, 2.726], [2.18, 7.092, 1.836], [7.198, 8.911, 8.224], [9.167, 10.492, 4.783], [2.558, 8.661, 8.304], [4.803, 8.086, 2.146], [0.847, 10.84, 8.15], [4.72, 5.607, 1.148], [1.457, 3.699, 8.971], [5.299, 7.177, 6.756], [5.91, 9.813, 4.357], [0.459, 0.412, 4.363], [0.994, 4.525, 6.263], [10.707, 7.649, 0.964], [3.57, 1.532, 8.053], [7.222, 7.815, 10.549], [4.072, 7.627, 10.44], [3.406, 8.127, 4.29], [4.446, 9.992, 10.015], [7.011, 3.997, 4.748], [9.569, 9.708, 7.528], [1.599, 6.486, 10.319], [7.481, 8.984, 1.771], [0.794, 1.976, 6.686], [6.344, 1.085, 8.907], [7.627, 6.292, 8.287], [1.434, 1.877, 1.943], [0.828, 2.968, 4.126], [4.471, 3.547, 10.24], [7.12, 4.32, 10.106], [2.706, 1.082, 10.444], [2.339, 4.306, 0.831], [2.895, 10.629, 5.097], [5.897, 1.899, 0.59], [9.424, 7.929, 3.356], [7.428, 3.953, 7.317], [10.424, 5.336, 3.056], [4.259, 0.944, 3.504], [0.123, 1.202, 10.317], [5.418, 5.876, 4.06], [4.898, 4.782, 6.318], [3.908, 5.656, 8.583], [7.359, 7.896, 5.261], [9.464, 7.884, 9.526], [0.353, 6.795, 5.028], [6.878, 0.106, 6.543], [5.22, 10.471, 1.556], [2.353, 10.424, 2.424], [3.015, 4.661, 3.52], [4.373, 9.838, 6.861], [0.82, 9.149, 6.304], [8.597, 1.84, 10.848], [7.797, 0.529, 2.902], [9.843, 2.864, 2.153], [8.962, 2.381, 4.621], [10.727, 4.636, 0.398], [8.769, 5.789, 4.796], [9.039, 1.377, 7.269], [9.346, 4.395, 9.142], [5.638, 2.093, 5.454]], "Si": [[1.417, 3.107, 5.653], [3.213, 8.895, 9.779], [1.338, 7.623, 0.577], [10.029, 6.6, 4.049], [9.653, 0.65, 0.024], [4.093, 6.031, 7.053], [1.088, 6.155, 6.357], [7.896, 7.702, 9.071], [7.808, 4.692, 8.687]], "Zr": [[5.964, 1.194, 2.449], [0.964, 3.967, 2.102], [6.159, 9.112, 6.394], [1.565, 1.672, 8.75], [0.253, 8.691, 8.316], [7.565, 2.304, 6.071], [9.802, 0.996, 3.227], [7.955, 0.057, 8.324], [6.725, 5.909, 5.564], [3.73, 6.485, 2.99], [7.912, 9.304, 3.781], [10.66, 0.071, 6.323], [4.196, 0.934, 6.221], [4.108, 9.73, 3.265], [0.309, 5.206, 9.3], [9.135, 8.759, 0.656]]}}, "run_times": ["melt and quench on the learned potential PET-MAD-S 1.6 (with VASP's single points, to correct its pressure), 6 runs (99 to 102 atoms): 4,777 to 6,736 s each on 4 vCPUs (AMD EPYC, Intel Xeon).", "r²SCAN+rVV10 relaxation in VASP, 6 runs (99 to 102 atoms): 172 to 1,002 s each on 16 vCPUs (AMD EPYC, Intel Xeon).", "r²SCAN response to a field in VASP, 4 runs (99 to 102 atoms): 738 to 2,468 s each on 16 vCPUs (AMD EPYC, Intel Xeon).", "r²SCAN+rVV10 force constants in VASP, 4 runs (99 to 102 atoms): 468 to 631 s each on 16 vCPUs (AMD EPYC, Intel Xeon).", "r²SCAN+rVV10 elastic constants in VASP, 6 runs (99 to 102 atoms): 511 to 1,451 s each on 16 vCPUs (AMD EPYC).", "HSE06 levels in VASP, 4 runs (99 to 102 atoms): 183 to 286 s each on 16 vCPUs (AMD EPYC).", "r²SCAN optical spectrum in VASP, 4 runs (99 to 102 atoms): 507 to 809 s each on 16 vCPUs (AMD EPYC, Intel Xeon)."]}